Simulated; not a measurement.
{"formula": "CeC2", "space_group": "I4/mmm", "property": "Bader charges", "method": {"name": "r²SCAN, with Bader's analysis of the density", "program": "our DFT code", "known_error": "In our tests on over 100 crystals, our DFT code's and VASP's mean charges of an element differed by 0.01 e in the median, and by about 0.3 e at most, in perchlorates, where our DFT code's match a calculation with all the electrons."}, "notes": ["A Bader charge is not an oxidation state: in a salt it's usually smaller, and in an alloy it also counts how the atoms share the space.", "Our own script averages the atoms' charges, and gives any maximum of the density on a bond between two like atoms of a non-metal or metalloid to those atoms.", "Electrons between the atoms, as in an electride, count as an atom's unless the density has a maximum there.", "The remaining notes are on the crystal's structure and ground state.", "r²SCAN leaves the 4f electron of trivalent Ce at the Fermi level, which can make an insulator a metal. A partly filled 4f shell has several states in r²SCAN, and a calculation can end in one that is up to 0.1 eV per atom above the lowest.", "r²SCAN can give a metal moments that are too large, or that the real one lacks, and can choose the wrong order."], "structure": {"cell": {"a": 3.812, "c": 6.394}, "sites": [["Ce", "2a", 0, 0, 0], ["C", "4e", 0, 0, 0.3984]], "relaxed_in": "r²SCAN", "starting_structure": "a measured one from the Crystallography Open Database"}, "values": {"mean_charges_e": {"Ce": 1.85, "C": -0.93}, "mean_basin_volumes_Å3": {"Ce": 18.7, "C": 13.9}}, "ground_state": {"method": "r²SCAN", "program": "our DFT code", "energy_above_hull_meV_per_atom": 0, "magnetic_order": "antiferromagnetic"}, "run_times": {"this_property": ["Our DFT code, r²SCAN single point with Bader charges (6 atoms, 2,304 k-points, spin-polarised): 25 s on 16 vCPUs (AMD EPYC)."]}}